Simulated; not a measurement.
{"material": "P6₃/mmc NiSb(10-11) on I4₁/amd Mo₂N(001)", "family": "joints between two conductors", "design": {"substrate": "Mo2N", "film": "NiSb", "fit": 1}, "method": "One abrupt interface between two stoichiometric slabs in vacuum, at 0 K, with the film strained to the substrate. Indices are on the axes of each space group's standard setting. Each crystal was relaxed beforehand in r²SCAN+rVV10 in VASP. The learned potential PET-MAD ranked its faces and endings, and with D3 chose the arrangement, and but for magnetic metals and some other magnets set the film's thinning and inner displacements and each slab's far face, which DFT holds as they are. r²SCAN+rVV10 in our DFT code (PAW, 480 eV, dipole correction) relaxed up to 6 Å on each side of the interface, and the same atoms of each slab alone, for up to three pairs of endings. The values are those of the pair with the highest work of separation less the cost of its two cuts, which is the potential's less what the bare slabs gain in DFT.", "check_against_measurements": {"summary": "The works were compared with published values for 30 pairs. The 6 pairs of solid elements, whose values rest on estimated surface energies, were 0.27 J/m² off (root mean square), but the 24 of a metal on a carbide, nitride or boride, mostly measured as liquid drops and then raised by 28% (the median by which the solid metals' calculated surface energies exceed their liquids' measured surface tensions), were 1.3 J/m² too high on average, and their differences hardly beat predicting none (1.15 against 1.26 J/m²). The work functions of 41 faces, nearly all of elements, were 0.31 eV off, and 0.11 eV too low on average. Works between other compounds, and the distance, are unchecked. About a fifth of the library was added after this comparison: most of its magnets, ordered alloys and semimetals, every crystal of over 24 atoms, and those with Pr, Nd or a noble gas.", "properties": {"work of separation": {"bar": "missed, with an error in a change of 1.18 J/m², against a bar of 0.45 and 1.44 for predicting no change", "least_change_taken_as_resolved": "1.45 J/m²"}, "contact potential": {"bar": "missed, with an error in a change of 0.41 eV, against a bar of 0.30 and 0.82 for predicting no change", "least_change_taken_as_resolved": "0.45 eV"}}}, "warnings": ["Nothing tests how far the two crystals would react in time, or whether this interface could be grown. Other faces, endings or oxygen contents can give very different values."], "substrate": {"formula": "Mo2N", "space_group": "I4_1/amd", "lattice_lengths_A": [4.255, 4.255, 7.913], "face": "(001)", "cells_in_the_ending": 1, "outer_planes_before_relaxing": "Mo₂N, Mo₂N at 2.1 Å", "on_the_relaxed_bare_face": "each element's outermost atom lies at a depth of 0.0 Å for N and 0.3 Å for Mo", "bare_work_function_eV": 3.76}, "film": {"formula": "NiSb", "space_group": "P6_3/mmc", "lattice_lengths_A": [3.915, 3.915, 5.102], "face": "(10-11)", "cells_in_the_ending": 1, "outer_planes_before_relaxing": "Ni, NiSb at 1.3 Å, Sb at 1.6 Å, Ni at 2.8 Å", "on_the_relaxed_bare_face": "each element's outermost atom lies at a depth of 0.0 Å for Ni and 0.7 Å for Sb", "note": "The lattice lengths are the unstrained crystal's, and the bare levels the strained film's.", "bare_work_function_eV": 4.45}, "fit": "3 cells of NiSb(10-11) on 4 of Mo₂N(001), with [01-1-1] along [100], in 72.4 Å² and 132 atoms; the film is strained by +2.5% and −1.8% in the plane and −0.1% along its normal", "values": {"work_of_separation_J_per_m2": 2.74, "shortest_distance_across_A": 1.96, "contact_potential_eV": 0.7}, "standard_errors": {}, "definitions": {"work_of_separation_J_per_m2": "The energy to part the interface into two relaxed slabs, with the film still strained.", "shortest_distance_across_A": "The shortest distance between an atom of the substrate and one of the film.", "contact_potential_eV": "The film's work function less the substrate's, on the bare faces that join."}, "search": ["the learned potential PET-MAD, with D3's dispersion, relaxed 32 placings of 2 pairs of endings, and has a work of separation of 2.89 J/m² for this one", "Mo₂N ends, before relaxing and in one cell of its face, in Mo₂N, Mo₂N at 2.1 Å", "NiSb ends, before relaxing and in one cell of its face, in Ni, NiSb at 1.3 Å, Sb at 1.6 Å, Ni at 2.8 Å"], "other_endings": ["in the same DFT with NiSb ending in NiSb, Sb at 0.5 Å, Ni at 1.6 Å, NiSb at 2.9 Å, which ranks 0.56 J/m² behind: contact potential +0.93 eV and work of separation 2.17 J/m², with a bare work function of 4.68 eV for NiSb and Ni–N nearest across (its joined cell's furthest atom, of Sb, moved 0.32 Å)"], "bonding": "shortest distance across 1.96 Å (Ni–N, the film's atom first); contacts within 1.17 times their covalent radii and 0.7 Å of both atoms' shortest: Ni–N 2.8 per nm² at 1.96–1.97 Å, Ni–Mo 13.8 per nm² at 2.45–3.02 Å, Sb–Mo 6.9 per nm² at 2.87–3.32 Å", "structure": {"cell_A": [[8.51, 0.0, 0.0], [0.0, 8.51, 0.0], [0.0, 0.0, 38.4]], "symbols": "Mo N Mo Mo N Mo Mo N Mo Mo N Mo Mo N Mo Mo N Mo Mo N Mo Mo N Mo Mo N Mo Mo N Mo Mo N Mo Mo N Mo Mo N Mo Mo N Mo Mo N Mo Mo N Mo Mo N Mo Mo N Mo Mo N Mo Mo N Mo Mo N Mo Mo N Mo Mo N Mo Mo N Mo Sb Ni Sb Ni Sb Ni Sb Ni Sb Ni Sb Ni Sb Ni Sb Ni Sb Ni Sb Ni Sb Ni Sb Ni Sb Ni Sb Ni Sb Ni Sb Ni Sb Ni Sb Ni Sb Ni Sb Ni Sb Ni Sb Ni Sb Ni Sb Ni Sb Ni Sb Ni Sb Ni Sb Ni Sb Ni Sb Ni", "substrate_atoms": 72, "positions_from_the_learned_potential_A": [[2.1, 2.26, 7.25], [8.48, 2.05, 6.95], [4.24, 4.22, 7.29], [2.1, 0.01, 9.0], [2.09, 2.11, 9.24], [4.23, 2.08, 9.12], [8.48, 0.02, 11.05], [2.08, 0.0, 11.13], [2.14, 2.13, 11.31], [8.49, 2.13, 12.93], [0.09, 8.51, 13.13], [2.18, 4.25, 13.19], [2.19, 2.14, 15.11], [0.07, 2.13, 14.99], [4.28, 4.25, 15.23], [2.09, 0.0, 17.0], [2.12, 2.07, 17.16], [4.19, 2.24, 17.04], [2.1, 6.51, 7.25], [8.48, 6.31, 6.95], [4.24, 8.48, 7.29], [2.1, 4.26, 9.0], [2.09, 6.36, 9.24], [4.23, 6.33, 9.12], [8.48, 4.28, 11.05], [2.08, 4.26, 11.13], [2.14, 6.39, 11.31], [8.5, 6.38, 12.94], [0.08, 4.26, 13.15], [2.19, 8.5, 13.19], [2.18, 6.39, 15.14], [0.07, 6.37, 15.02], [4.21, 0.0, 15.27], [2.14, 4.22, 17.05], [2.05, 6.34, 17.21], [4.25, 6.26, 16.99], [6.36, 2.26, 7.25], [4.23, 2.05, 6.95], [8.5, 4.22, 7.29], [6.36, 0.01, 9.0], [6.34, 2.11, 9.24], [8.48, 2.08, 9.12], [4.22, 0.02, 11.05], [6.33, 0.0, 11.13], [6.4, 2.13, 11.31], [4.24, 2.13, 12.92], [4.34, 0.0, 13.14], [6.44, 4.24, 13.2], [6.43, 2.16, 15.13], [4.32, 2.12, 14.98], [8.51, 4.25, 15.27], [6.51, 8.5, 16.9], [6.38, 2.18, 17.21], [8.48, 2.18, 17.02], [6.36, 6.51, 7.25], [4.23, 6.31, 6.95], [8.5, 8.48, 7.29], [6.36, 4.26, 9.0], [6.34, 6.36, 9.24], [8.48, 6.33, 9.12], [4.22, 4.28, 11.05], [6.33, 4.26, 11.13], [6.4, 6.39, 11.31], [4.24, 6.39, 12.91], [4.33, 4.26, 13.11], [6.44, 0.01, 13.19], [6.45, 6.33, 15.1], [4.33, 6.4, 14.93], [0.05, 8.5, 15.26], [6.43, 4.31, 17.11], [6.3, 6.46, 17.17], [8.4, 6.32, 17.08], [3.48, 6.46, 31.45], [6.6, 3.33, 31.02], [4.1, 3.0, 31.04], [2.47, 4.63, 29.81], [6.51, 3.43, 28.57], [3.94, 3.16, 28.41], [4.17, 5.76, 28.23], [5.41, 1.69, 26.98], [3.79, 3.31, 25.81], [4.04, 5.89, 25.59], [7.13, 2.8, 25.37], [5.52, 4.42, 24.18], [3.91, 6.05, 23.0], [7.01, 2.95, 22.8], [4.42, 2.67, 22.58], [2.84, 4.32, 21.45], [6.86, 3.13, 20.26], [4.19, 2.83, 19.94], [4.57, 5.31, 19.68], [5.79, 1.37, 18.88], [6.31, 0.78, 31.45], [0.93, 6.17, 31.02], [6.94, 5.83, 31.04], [5.3, 7.47, 29.81], [0.83, 6.26, 28.57], [6.78, 6.0, 28.41], [7.01, 0.09, 28.23], [8.24, 4.53, 26.98], [6.62, 6.15, 25.81], [6.88, 0.22, 25.59], [1.46, 5.64, 25.37], [8.35, 7.25, 24.18], [6.72, 0.35, 22.99], [1.31, 5.77, 22.82], [7.22, 5.54, 22.58], [5.65, 7.13, 21.34], [1.11, 5.89, 20.29], [7.11, 5.65, 19.97], [7.46, 8.18, 19.61], [0.09, 4.18, 18.68], [0.64, 3.62, 31.45], [3.77, 0.49, 31.02], [1.27, 0.16, 31.04], [8.14, 1.79, 29.81], [3.67, 0.59, 28.57], [1.1, 0.32, 28.41], [1.34, 2.92, 28.23], [2.57, 7.36, 26.98], [0.95, 0.47, 25.81], [1.2, 3.06, 25.59], [4.29, 8.47, 25.37], [2.68, 1.58, 24.18], [1.07, 3.19, 23.0], [4.16, 0.1, 22.75], [1.58, 8.36, 22.57], [8.44, 1.42, 21.42], [4.01, 0.23, 20.12], [1.43, 0.1, 19.94], [1.67, 2.62, 19.85], [2.83, 6.96, 18.9]], "relaxed_positions_A": [[2.1, 2.26, 7.25], [8.48, 2.05, 6.95], [4.24, 4.22, 7.29], [2.1, 0.01, 9.0], [2.09, 2.11, 9.24], [4.23, 2.08, 9.12], [8.48, 0.02, 11.05], [2.08, 0.0, 11.13], [2.14, 2.13, 11.31], [8.5, 2.13, 12.95], [0.01, 8.51, 13.14], [2.14, 4.25, 13.21], [2.13, 2.12, 15.06], [-0.02, 2.12, 15.02], [4.29, 4.25, 15.26], [2.09, 0.02, 17.04], [2.15, 2.1, 17.12], [4.23, 2.19, 17.09], [2.1, 6.51, 7.25], [8.48, 6.31, 6.95], [4.24, 8.48, 7.29], [2.1, 4.26, 9.0], [2.09, 6.36, 9.24], [4.23, 6.33, 9.12], [8.48, 4.28, 11.05], [2.08, 4.26, 11.13], [2.14, 6.39, 11.31], [8.51, 6.38, 12.97], [0.0, 4.25, 13.14], [2.13, 8.51, 13.21], [2.14, 6.41, 15.12], [0.01, 6.38, 15.05], [4.22, 0.0, 15.29], [2.08, 4.24, 16.99], [2.1, 6.36, 17.2], [4.3, 6.28, 17.02], [6.36, 2.26, 7.25], [4.23, 2.05, 6.95], [8.5, 4.22, 7.29], [6.36, 0.01, 9.0], [6.34, 2.11, 9.24], [8.48, 2.08, 9.12], [4.22, 0.02, 11.05], [6.33, 0.0, 11.13], [6.4, 2.13, 11.31], [4.25, 2.12, 12.94], [4.26, 0.0, 13.16], [6.38, 4.25, 13.21], [6.37, 2.17, 15.12], [4.25, 2.13, 15.01], [8.52, 4.25, 15.28], [6.45, 8.51, 16.91], [6.41, 2.17, 17.2], [8.53, 2.18, 17.05], [6.36, 6.51, 7.25], [4.23, 6.31, 6.95], [8.5, 8.48, 7.29], [6.36, 4.26, 9.0], [6.34, 6.36, 9.24], [8.48, 6.33, 9.12], [4.22, 4.28, 11.05], [6.33, 4.26, 11.13], [6.4, 6.39, 11.31], [4.26, 6.39, 12.92], [4.26, 4.25, 13.14], [6.39, -0.01, 13.21], [6.38, 6.32, 15.04], [4.26, 6.39, 14.96], [0.05, 8.51, 15.27], [6.44, 4.31, 17.07], [6.36, 6.43, 17.1], [8.47, 6.35, 17.09], [3.5, 6.45, 31.53], [6.63, 3.32, 31.1], [4.12, 2.99, 31.12], [2.49, 4.62, 29.89], [6.53, 3.42, 28.65], [3.96, 3.15, 28.49], [4.19, 5.75, 28.31], [5.43, 1.68, 27.06], [3.81, 3.3, 25.89], [4.06, 5.88, 25.67], [7.15, 2.79, 25.45], [5.54, 4.41, 24.26], [3.95, 6.02, 23.05], [7.04, 2.93, 22.87], [4.45, 2.66, 22.64], [2.88, 4.3, 21.47], [6.91, 3.1, 20.32], [4.22, 2.79, 20.0], [4.65, 5.29, 19.69], [5.86, 1.37, 18.9], [6.34, 0.78, 31.53], [0.95, 6.16, 31.1], [6.96, 5.83, 31.12], [5.32, 7.46, 29.89], [0.86, 6.26, 28.65], [6.8, 5.99, 28.49], [7.03, 0.08, 28.31], [8.26, 4.52, 27.06], [6.64, 6.14, 25.89], [6.9, 0.21, 25.67], [1.48, 5.63, 25.45], [8.37, 7.25, 24.26], [6.77, 0.32, 23.04], [1.34, 5.74, 22.88], [7.25, 5.53, 22.67], [5.67, 7.11, 21.4], [1.17, 5.87, 20.34], [7.16, 5.62, 20.08], [7.49, 8.13, 19.63], [0.11, 4.18, 18.72], [0.66, 3.61, 31.53], [3.79, 0.49, 31.1], [1.29, 0.15, 31.12], [8.16, 1.79, 29.89], [3.69, 0.58, 28.65], [1.12, 0.31, 28.49], [1.36, 2.92, 28.31], [2.59, 7.36, 27.06], [0.97, 0.46, 25.89], [1.22, 3.05, 25.67], [4.32, 8.47, 25.45], [2.7, 1.57, 24.26], [1.11, 3.16, 23.05], [4.19, 0.08, 22.82], [1.61, 8.34, 22.63], [8.48, 1.4, 21.45], [4.05, 0.22, 20.14], [1.47, 0.07, 19.99], [1.69, 2.6, 19.86], [2.88, 6.93, 18.92]], "largest_force_eV_per_A": 0.057}, "run_times": ["structure search with the learned potential PET-MAD and D3 (132 atoms): 216 s on 16 vCPUs (AMD EPYC).", "r²SCAN+rVV10 relaxation of a slab in our DFT code, 6 runs (60 to 132 atoms): 46 to 690 s each on 16 vCPUs (AMD EPYC).", "r²SCAN+rVV10 single point of a slab in our DFT code, 5 runs (60 to 132 atoms): 22 to 542 s each on 16 vCPUs (AMD EPYC, Intel Xeon)."]}